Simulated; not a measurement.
{"formula": "Cs2TlBi", "space_group": "P2_1/m", "property": "Bader charges", "method": {"name": "r²SCAN+rVV10, with Bader's analysis of the density", "program": "our DFT code", "known_error": "In our tests on over 100 crystals, our DFT code's and VASP's mean charges of an element differed by 0.01 e in the median, and by about 0.3 e at most, in perchlorates, where our DFT code's match a calculation with all the electrons."}, "notes": ["A Bader charge is not an oxidation state: in a salt it's usually smaller, and in an alloy it also counts how the atoms share the space.", "Our own script averages the atoms' charges, and gives any maximum of the density on a bond between two like atoms of a non-metal or metalloid to those atoms.", "The values leave out spin–orbit coupling.", "The remaining notes are on the crystal's structure and ground state.", "The ground state's two gaps alone don't show whether spin–orbit coupling has inverted the bands.", "Without spin–orbit coupling, the gap in r²SCAN+rVV10 of a compound of Pb, Bi or Po can be far wider than the real one, as it is in PbTe and Bi₂Te₃.", "With spin–orbit coupling a gap in r²SCAN+rVV10 is usually too narrow, unless the bands are inverted, so it needn't be nearer the real one than the gap without."], "values": {"mean_charges_e": {"Cs": 0.67, "Tl": -0.27, "Bi": -1.08}, "mean_basin_volumes_Å3": {"Cs": 46.0, "Tl": 46.9, "Bi": 59.2}}, "structure": {"cell": {"a": 7.804, "b": 4.845, "c": 11.15, "beta": 109.35}, "sites": [["Cs", "2e", 0.2188, 0.25, 0.4272], ["Cs", "2e", 0.7275, 0.25, 0.9244], ["Tl", "2e", 0.6496, 0.25, 0.2817], ["Bi", "2e", 0.1539, 0.25, 0.7819]], "relaxed_in": "r²SCAN+rVV10", "starting_structure": "a calculated one from the Alexandria database"}, "ground_state": {"method": "r²SCAN+rVV10", "program": "our DFT code", "energy_above_hull_meV_per_atom": 33, "magnetic_order": "none"}, "notes_on_the_results": {"notes": ["The remaining notes are on the crystal's structure and ground state.", "The crystal lies 33 meV per atom above another structure of this formula, one built by analogy with a form of K₂SnBi, in space group Pbcm."]}, "run_times": {"this_property": ["Our DFT code, r²SCAN+rVV10 single point with Bader charges (8 atoms, 96 k-points): 48 s on 4 vCPUs (Intel Xeon)."]}}